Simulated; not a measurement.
{"formula": "Ba5Ru2O10", "space_group": "C222_1", "property": "Mössbauer parameters", "of": {"nucleus": "99Ru"}, "method": {"name": "r²SCAN", "program": "dft", "known_error": "In our tests its isomer shifts missed 11 measured ones by 0.06 mm/s on average, of a range of 1.9."}, "notes": ["The parameters are for atoms at rest. Velocities are for the γ ray of 89.4 keV. The coupling is eQVzz, for the excited level's tabulated quadrupole moment Q of +231 mb (Stone, IAEA, INDC(NDS)-0833, 2021).", "The hyperfine field rests on the calculated magnetic order, leaves out its orbital and dipolar parts, which can be as large, and isn't given as a value. In our tests on two oxides, with parallel spins, it was 0.9 and 2.9 times the measured one.", "The isomer shift is against Ru metal, from the density at the nucleus by a straight line that is fitted to the measured shifts of 11 sites. Four of those are complex ions, which we calculated in salts of our own choice. We haven't compared this nucleus's calculated couplings with measured ones.", "The gradients are those of the magnetic state, whose order, uneven filling of the orbitals or slight distortion can give a site a gradient or an asymmetry that the structure's symmetry forbids.", "The gradient at Ru depends on how its open d shell is filled, which spin–orbit coupling, left out here, can change. In our tests on four salts of Fe with nearly degenerate d orbitals, the splittings were mostly 1.6 to 3 times too large.", "A range runs over a site's atoms, which the magnetic state makes differ.", "The remaining notes are on the crystal's structure and ground state.", "r²SCAN can choose the wrong magnetic order, or give one to a crystal that really has none."], "caution": "The crystal's structure or ground state is in some doubt; see the notes after the results.", "values": {"sites": {"Ru": {"isomer_shift_mm_per_s": 0.06, "quadrupole_coupling_mm_per_s": -0.13, "Vzz_1e21_V_per_m2": -1.7, "asymmetry": {"from": 0.34, "to": 0.38}, "Vzz_axis": "at 39° to its shortest bond (to O)", "contact_hyperfine_field_T": null}}}, "structure": {"cell": {"a": 5.976, "b": 10.368, "c": 17.887}, "sites": [["Ba", "4b", 0, 0.1651, 0.25], ["Ba", "8c", 0.0038, 0.4985, 0.1346], ["Ba", "8c", 0.0288, 0.1625, 0.4851], ["Ru", "8c", 0.0028, 0.168, 0.8262], ["O", "4a", 0.6194, 0, 0], ["O", "4b", 0, 0.6843, 0.25], ["O", "8c", 0.0171, 0.0131, 0.8817], ["O", "8c", 0.2216, 0.095, 0.748], ["O", "8c", 0.2242, 0.2465, 0.6156], ["O", "8c", 0.2386, 0.2429, 0.8817]], "relaxed_in": "r²SCAN", "starting_structure": "a guess, made by putting other elements into another crystal's structure, and relaxing or resizing it with learned potentials"}, "ground_state": {"method": "r²SCAN", "program": "dft", "energy_above_hull_meV_per_atom": 0, "magnetic_order": "antiferromagnetic"}, "notes_on_the_results": {"notes": ["At Ru the calculation gives a contact hyperfine field of size 48.0 T.", "By Löwdin's projections, Ru's d orbitals hold 6.03 electrons, and dxy + dx²−y² − (dxz + dyz)/2 − dz² is +0.01, with z along the axis of Vzz. These counts move charge from anions to cations, so they compare only between sites with like neighbours, and to about 0.03 electron. A positive imbalance makes Vzz more positive, but uneven p orbitals, which aren't counted, often outweigh it.", "The remaining notes are on the crystal's structure and ground state.", "The crystal's relaxation began in space group Cmc2_1 with 34 atoms in the primitive cell, and didn't keep that symmetry.", "Without a U, the gap in r²SCAN of a compound with moments on an open d shell can be several times too narrow.", "The ground state leaves out spin–orbit coupling, which is strong on Ru, and can change or remove the moments, and with them the order and any gap."]}, "run_times": {"this_property": ["r²SCAN single point with electric field gradients (68 atoms, 40 k-points, spin-polarised): 5.4 min on 16 vCPUs (AMD EPYC).", "r²SCAN single point (68 atoms, 40 k-points, spin-polarised): 7.3 min on 16 vCPUs (AMD EPYC).", "Together these used 3.4 vCPU-hours."]}}